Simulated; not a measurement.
{"formula": "GaRuF6", "space_group": "R-3", "property": "lattice thermal conductivity", "of": {"temperature_K": 600}, "method": {"name": "the phonons' Boltzmann equation with three-phonon, four-phonon and isotope scattering but none by spins, and wave-like tunnelling between branches, on forces from r²SCAN", "program": "The DFT code, phono3py 4.13 and FourPhonon 1.3, with our own scripts for the force constants", "known_error": "In our test of r²SCAN near 300 K on 7 crystals with such strongly damped phonons, it was typically a factor of 1.4 from the measured value, and mostly too low. None of those was a metal or a magnet, or held hydrogen."}, "notes": ["The crystal is taken as perfectly ordered, and any mixing of its elements on one kind of site, as in a solid solution, would usually lower the conductivity, and greatly if their masses differ widely.", "The conductivity is a mean over directions, for the perfect lattice as it is at 0 K, whether or not that survives to this temperature.", "The force constants were fitted to the forces in 170 randomly displaced supercells, with Born charges found by perturbation theory with PBEsol+U, on the crystal as relaxed in that, with a U of 3.5 eV on Ru.", "The forces are those of the ferromagnetic state that was calculated, at 0 K. Heat that the spins carry is left out, and so is their scattering of phonons. That scattering would lower the lattice's part, above all where the spins are disordered. In our test at 300 K, MnF₂, MnO and MnTe, and NiO and Fe₂O₃ with a U, came out at 0.7 to 1.4 times their measured conductivities, but Cr₂O₃ at 3.4 times.", "The strongest bonds set the cubic forces' share, which says little of a loosely held atom.", "The carriers' medians are weighted by the heat that each mode carries, and that of the free path needn't be the product of the other two. These medians follow whichever modes still carry the heat, so more scattering can raise them.", "Branches are counted from the lowest at each wavevector.", "The phonons' mesh has 1,089 wavevectors, and a listed mode's share of the heat is that of all its equivalent wavevectors together. The modes nearest Γ also stand for the longer waves that the mesh misses, so their shares, and those of the lowest frequencies, depend on the mesh.", "Tunnelling between branches is in the conductivity, and is left out of the shares of the heat and of the medians.", "The heat capacity and the diffusivity too are the vibrations' alone.", "Wavevectors q are in the reciprocal axes of the conventional cell.", "The remaining notes are on the crystal's structure and ground state.", "r²SCAN can choose the wrong magnetic order, or give one to a crystal that really has none."], "caution": "Some of these results are doubtful; see the notes after them.", "values": {"conductivity_W_per_m_K": 6.2, "conductivity_by_axis_W_per_m_K": {"a": 5.5, "b": 5.5, "c": 7.7}, "isotopically_pure_conductivity_W_per_m_K": 6.2, "conductivity_in_100_nm_grains_W_per_m_K": 5.0, "conductivity_by_axis_within_one_100_nm_grain_W_per_m_K": {"a": 4.5, "b": 4.5, "c": 6.2}, "frequency_below_which_heat_is_carried_in_100_nm_grains_cm-1": {"50%": 83, "90%": 222}, "percent_of_heat_by_the_lowest_three_branches_in_100_nm_grains": 81, "lattice_thermal_diffusivity_mm2_per_s": 1.9, "isochoric_heat_capacity_MJ_per_m3_K": 3.3, "heat_carriers": {"median_free_path_nm": 14, "median_speed_km_per_s": 3.6, "median_lifetime_ps": 3.9, "percent_of_heat_capacity_that_carries_half_the_heat": 1.8}, "frequency_below_which_heat_is_carried_cm-1": {"50%": 73, "90%": 191}, "percent_of_heat_by_frequency_cm-1": {"0 to 50": 33, "50 to 100": 38, "100 to 150": 15, "150 to 200": 5, "200 to 250": 2, "250 to 300": 0, "300 to 350": 1, "350 to 400": 1, "over 400": 4}, "percent_of_heat_by_branch": {"1": 34, "2": 33, "3": 18, "4": 1, "5": 1, "6": 2, "7 to 24": 11}, "modes_that_carry_the_most_heat": [{"branch": 2, "at": "q = (1/11, 0, 0)", "equivalent_wavevectors": 6, "frequency_cm-1": 23, "speed_km_per_s": 5.0, "lifetime_ps": 32, "percent_of_heat": 5.5}, {"branch": 1, "at": "q = (1/11, 0, 0)", "equivalent_wavevectors": 6, "frequency_cm-1": 19, "speed_km_per_s": 4.4, "lifetime_ps": 30, "percent_of_heat": 4.0}, {"branch": 3, "at": "q = (1/11, 0, 0)", "equivalent_wavevectors": 6, "frequency_cm-1": 34, "speed_km_per_s": 5.6, "lifetime_ps": 13, "percent_of_heat": 2.9}, {"branch": 2, "at": "q = (0, 1/11, 1/3)", "equivalent_wavevectors": 6, "frequency_cm-1": 29, "speed_km_per_s": 3.9, "lifetime_ps": 24, "percent_of_heat": 2.6}, {"branch": 1, "at": "q = (0, 1/11, 1/3)", "equivalent_wavevectors": 6, "frequency_cm-1": 26, "speed_km_per_s": 2.9, "lifetime_ps": 21, "percent_of_heat": 1.2}, {"branch": 1, "at": "q = (1/11, 0, 1/3)", "equivalent_wavevectors": 6, "frequency_cm-1": 24, "speed_km_per_s": 2.3, "lifetime_ps": 32, "percent_of_heat": 1.2}, {"branch": 1, "at": "q = (2/11, −1/11, 1/3)", "equivalent_wavevectors": 6, "frequency_cm-1": 38, "speed_km_per_s": 3.6, "lifetime_ps": 16, "percent_of_heat": 1.1}, {"branch": 2, "at": "q = (2/11, −1/11, 1/3)", "equivalent_wavevectors": 6, "frequency_cm-1": 46, "speed_km_per_s": 4.7, "lifetime_ps": 9.3, "percent_of_heat": 1.1}], "heat_capacity_weighted_anharmonic_linewidth_percent_of_frequency": 5.4, "cubic_forces_at_classical_thermal_displacements_percent_of_harmonic": 26, "four_phonon_percent_of_heat_carrying_phonons_scattering": 13, "tunnelling_percent_of_conductivity": 10}, "structure": {"cell": {"a": 4.955, "c": 13.423}, "sites": [["Ga", "3a", 0, 0, 0], ["Ru", "3b", 0, 0, 0.5], ["F", "18f", 0.0107, 0.3638, 0.7474]], "relaxed_in": "r²SCAN", "starting_structure": "a calculated one from the Alexandria database"}, "ground_state": {"method": "r²SCAN", "program": "dft", "energy_above_hull_meV_per_atom": 30, "magnetic_order": "ferromagnetic", "kind_of_order_is_decided_in_this_method": false}, "notes_on_the_results": {"notes": ["The conductivity would be 14% higher without four-phonon scattering, and 1% lower in the relaxation-time approximation.", "Our own correction for the longest sound waves, which phono3py's mesh samples poorly, gives 9% of the conductivity.", "The grains' walls are taken to scatter every phonon. The conductivity in grains includes 0.63 W/(m K) of tunnelling, which was calculated again with the walls' scattering added to the modes' widths. The values by axis within one grain include tunnelling.", "Tunnelling isn't calculated again for the mean values without four-phonon scattering and with one isotope of each element, but is held at 0.63 W/(m K).", "By the fitted force constants, the lowest optical mode at Γ is 155 cm⁻¹, with 100% of its kinetic energy on F; and the lowest mode of the waves that double the cell, at q = (0, 1/2, 1), is 80 cm⁻¹, with 41% of its kinetic energy on Ru, 31% on F and 28% on Ga. A mode can be low because its atoms are heavy, so these shares needn't show which atom is held most loosely.", "At 600 K its phonons are strongly damped. Heat then also shifts their frequencies, which is left out, and can change the value by a third or more.", "A separate calculation of its harmonic spectrum, by frozen waves, found no imaginary mode at its own wavevectors.", "The remaining notes are on the crystal's structure and ground state.", "The magnetic order is undecided, since the lowest states are too close to rank with confidence.", "Without a U, the gap in r²SCAN of a compound with moments on an open d shell can be several times too narrow.", "The ground state leaves out spin–orbit coupling, which is strong on Ru, and can change or remove the moments, and with them the order and any gap."]}, "run_times": {"this_property": ["Drawing of randomly displaced supercells: 2 s on 4 vCPUs (Intel Xeon).", "r²SCAN single point, 158 runs (spin-polarised): from 10 s (24 atoms, 24 k-points) to 3.0 min (40 atoms, 50 k-points) on 16 vCPUs, summing to 95 min.", "r²SCAN single point, 16 runs (24 atoms, 18 k-points, spin-polarised): 32 to 83 s each on 4 vCPUs, summing to 14 min.", "PBEsol+U single point, 5 runs (8 atoms, spin-polarised): from 3 s (4×4×4 k-mesh, light settings) to 8 s (432 k-points) on 4 vCPUs (AMD EPYC), summing to 23 s.", "PBEsol+U search for the lowest filling of the orbitals, 2 runs (8 atoms, 3×3×3 k-mesh, spin-polarised, light settings): 2 to 9 s each on 4 vCPUs (AMD EPYC).", "PBEsol+U relaxation (8 atoms, 100 k-points, spin-polarised, 6 steps): 7 s on 4 vCPUs (AMD EPYC).", "PBEsol+U single point with band energies, 2 runs (8 atoms, 432 k-points, spin-polarised): 13 s (bands at 113 k-points) and 19 s (bands at 64 k-points) on 4 vCPUs.", "PBEsol+U DFPT permittivity and Born charges with their ground state (8 atoms, 196 k-points, further k-points of its own for the field's response, spin-polarised): 36 s on 16 vCPUs (Intel Xeon).", "phono3py and FourPhonon, phonon Boltzmann transport with three-phonon scattering and randomly sampled four-phonon processes, after a fit of force constants to given forces (8 atoms, 1,089 three-phonon q-points): 3.4 min on 16 vCPUs (AMD EPYC).", "Together these used 27 vCPU-hours."]}}